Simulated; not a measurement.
{"formula": "BaTcO3", "space_group": "P6_3/mmc", "property": "phonon spectrum", "method": {"name": "harmonic phonons by finite displacements in r²SCAN", "program": "The DFT code for the forces and phonopy 4.13 for the interpolation, with our own scripts for the force constants and sums", "known_error": "In our tests of r²SCAN on magnetic insulators, mostly with a U, the highest optical frequency at Γ, without any longitudinal shift, was typically 1% from the measured one and at worst 35% (17 crystals), and the entropy, which lacks the spins' part, up to 22% too low (4)."}, "notes": ["The force constants are from frozen waves at 4 distinct wavevectors, on a superlattice that is at least 11 Å across.", "The LO–TO splitting is from Born charges and ε∞ found by perturbation theory with PBEsol+U, on the crystal as relaxed in PBEsol+U, with a U of 3.5 eV on Tc, so the longitudinal modes and the highest frequency are less sure than the rest.", "The sums over the modes are given whether or not the crystal survives to each temperature, and leave out anharmonicity, thermal expansion and the spins' part.", "An instability between the calculated wavevectors could be missed, as could a weak one to a uniform strain.", "The Debye temperature is that of a Debye spectrum with the same mean frequency, and can lie far from the usual one, which rests on the sound waves.", "The dispersion's lines are in the reciprocal axes of the conventional cell, and run from Γ up to the wave that doubles the primitive cell. A point with * is interpolated, which is least sure for the lowest branches, and can make a real mode imaginary. At ζ = 0 the longitudinal modes have their shift for that direction.", "The remaining notes are on the crystal's structure and ground state.", "r²SCAN can choose the wrong magnetic order, or give one to a crystal that really has none."], "caution": "The crystal's structure or ground state is in some doubt; see the notes after the results.", "structure": {"cell": {"a": 5.773, "c": 14.093}, "sites": [["Ba", "2b", 0, 0, 0.25], ["Ba", "4f", "1/3", "2/3", 0.0921], ["Tc", "2a", 0, 0, 0], ["Tc", "4f", "1/3", "2/3", 0.6583], ["O", "6h", 0.5109, 0.0218, 0.25], ["O", "12k", 0.1654, 0.3308, 0.5807]], "relaxed_in": "r²SCAN", "starting_structure": "a calculated one from the Materials Project"}, "values": {"has_imaginary_modes": false, "highest_frequency_cm-1": 740, "optical_frequencies_at_gamma_cm-1": [66, 66, 71, 71, 92, 94, 95, 95, 97, 100, 109, 109, 112, 117, 117, 117, 126, 133, 133, 134, 134, 135, 135, 155, 156, 156, 165, 177, 177, 186, 191, 215, 215, 222, 255, 256, 256, 257, 263, 267, 267, 288, 288, 288, 295, 295, 310, 326, 326, 334, 334, 335, 344, 344, 353, 353, 357, 357, 358, 358, 367, 380, 385, 423, 423, 426, 426, 446, 523, 523, 548, 550, 550, 570, 570, 595, 595, 614, 617, 630, 635, 635, 641, 641, 702, 735, 740], "frequencies_at_zone_boundary_cm-1": {"A": [37, 37, 37, 37, 65, 65, 87, 87, 87, 87, 97, 97, 104, 104, 114, 114, 114, 114, 130, 130, 130, 130, 134, 134, 145, 145, 148, 148, 148, 148, 195, 195, 195, 195, 202, 202, 234, 234, 257, 257, 264, 264, 264, 264, 291, 291, 291, 291, 302, 302, 331, 331, 331, 331, 348, 348, 348, 348, 357, 357, 357, 357, 369, 369, 383, 383, 424, 424, 424, 424, 534, 534, 534, 534, 546, 546, 585, 585, 585, 585, 616, 616, 639, 639, 639, 639, 698, 698, 737, 737], "M": [78, 82, 82, 84, 89, 89, 89, 94, 94, 94, 97, 100, 102, 103, 104, 116, 116, 133, 137, 140, 145, 147, 148, 150, 156, 168, 176, 183, 192, 196, 198, 198, 209, 214, 225, 225, 225, 232, 232, 241, 259, 267, 267, 268, 271, 285, 293, 295, 317, 318, 320, 322, 322, 331, 332, 334, 344, 344, 355, 357, 380, 381, 385, 394, 395, 401, 418, 419, 425, 445, 450, 468, 522, 543, 549, 557, 560, 567, 570, 595, 617, 623, 632, 638, 644, 664, 701, 710, 728, 734], "L": [80, 80, 84, 84, 90, 90, 91, 91, 92, 92, 99, 99, 102, 102, 108, 108, 124, 124, 141, 141, 141, 141, 153, 153, 168, 168, 181, 181, 183, 183, 203, 203, 209, 209, 222, 222, 229, 229, 242, 242, 258, 258, 267, 267, 280, 280, 294, 294, 316, 316, 320, 320, 332, 332, 333, 333, 342, 342, 356, 356, 377, 377, 394, 394, 398, 398, 422, 422, 433, 433, 456, 456, 533, 533, 550, 550, 563, 563, 585, 585, 620, 620, 641, 641, 647, 647, 706, 706, 731, 731]}, "dispersion_cm-1": {"(ζ, 0, 0)": {"ζ = 0": [0, 0, 0, 66, 66, 71, 71, 92, 94, 95, 95, 97, 100, 109, 109, 112, 117, 117, 117, 126, 133, 134, 134, 135, 135, 155, 156, 156, 158, 165, 177, 177, 186, 191, 215, 215, 222, 255, 256, 256, 257, 263, 267, 267, 287, 288, 289, 295, 295, 310, 326, 326, 334, 335, 337, 344, 344, 353, 357, 357, 358, 358, 367, 380, 380, 385, 423, 423, 426, 426, 446, 523, 548, 550, 550, 571, 571, 580, 595, 614, 617, 630, 635, 635, 641, 641, 699, 702, 735, 740], "ζ = 1/4*": [51, 53, 74, 79, 80, 80, 89, 91, 94, 94, 101, 106, 107, 107, 109, 110, 115, 116, 120, 135, 138, 140, 145, 148, 149, 156, 164, 165, 172, 174, 184, 188, 201, 209, 218, 220, 220, 227, 242, 257, 257, 264, 270, 274, 282, 289, 291, 301, 302, 314, 321, 325, 328, 332, 334, 338, 346, 348, 356, 358, 369, 369, 376, 385, 389, 394, 421, 422, 425, 436, 452, 476, 524, 539, 548, 562, 570, 589, 595, 601, 616, 622, 627, 637, 642, 658, 700, 713, 732, 737], "ζ = 1/2": [78, 82, 82, 84, 89, 89, 89, 94, 94, 94, 97, 100, 102, 103, 104, 116, 116, 133, 137, 140, 145, 147, 148, 150, 156, 168, 176, 183, 192, 196, 198, 198, 209, 214, 225, 225, 225, 232, 232, 241, 259, 267, 267, 268, 271, 285, 293, 295, 317, 318, 320, 322, 322, 331, 332, 334, 344, 344, 355, 357, 380, 381, 385, 394, 395, 401, 418, 419, 425, 445, 450, 468, 522, 543, 549, 557, 560, 567, 570, 595, 617, 623, 632, 638, 644, 664, 701, 710, 728, 734]}, "(ζ, ζ, 0)": {"ζ = 0": [0, 0, 0, 66, 66, 71, 71, 92, 94, 95, 95, 97, 100, 109, 109, 112, 117, 117, 117, 126, 133, 134, 134, 135, 135, 155, 156, 156, 158, 165, 177, 177, 186, 191, 215, 215, 222, 255, 256, 256, 257, 263, 267, 267, 287, 288, 289, 295, 295, 310, 326, 326, 334, 335, 337, 344, 344, 353, 357, 357, 358, 358, 367, 380, 380, 385, 423, 423, 426, 426, 446, 523, 548, 550, 550, 571, 571, 580, 595, 614, 617, 630, 635, 635, 641, 641, 699, 702, 735, 740], "ζ = 1/3*": [82, 82, 83, 83, 86, 86, 88, 89, 94, 97, 100, 100, 106, 106, 106, 112, 125, 125, 138, 138, 143, 163, 163, 173, 177, 177, 187, 187, 187, 189, 194, 194, 198, 205, 205, 210, 226, 226, 248, 248, 257, 257, 263, 278, 284, 296, 296, 307, 309, 309, 311, 325, 325, 334, 337, 337, 346, 347, 348, 348, 390, 392, 392, 393, 393, 393, 411, 430, 433, 433, 452, 452, 534, 545, 545, 557, 565, 579, 579, 591, 592, 592, 631, 631, 660, 660, 711, 711, 726, 732], "ζ = 1/2": [78, 82, 82, 84, 89, 89, 89, 94, 94, 94, 97, 100, 102, 103, 104, 116, 116, 133, 137, 140, 145, 147, 148, 150, 156, 168, 176, 183, 192, 196, 198, 198, 209, 214, 225, 225, 225, 232, 232, 241, 259, 267, 267, 268, 271, 285, 293, 295, 317, 318, 320, 322, 322, 331, 332, 334, 344, 344, 355, 357, 380, 381, 385, 394, 395, 401, 418, 419, 425, 445, 450, 468, 522, 543, 549, 557, 560, 567, 570, 595, 617, 623, 632, 638, 644, 664, 701, 710, 728, 734]}, "(0, 0, ζ)": {"ζ = 0": [0, 0, 0, 66, 66, 71, 71, 92, 94, 95, 95, 99, 100, 109, 109, 112, 117, 117, 126, 132, 133, 133, 134, 134, 135, 135, 155, 156, 156, 165, 177, 177, 186, 191, 215, 215, 222, 255, 256, 256, 257, 263, 267, 267, 287, 288, 288, 295, 295, 310, 326, 326, 334, 334, 344, 344, 353, 353, 357, 357, 358, 358, 367, 374, 380, 385, 423, 423, 426, 426, 523, 523, 548, 550, 550, 559, 571, 571, 595, 595, 614, 617, 635, 635, 641, 641, 702, 702, 735, 740], "ζ = 1/4*": [18, 18, 34, 54, 54, 79, 79, 86, 93, 93, 94, 99, 100, 109, 111, 111, 116, 116, 130, 130, 131, 132, 132, 132, 140, 140, 143, 154, 154, 165, 182, 183, 183, 209, 209, 212, 217, 253, 256, 257, 259, 259, 267, 267, 289, 289, 294, 294, 294, 308, 328, 328, 333, 333, 345, 345, 352, 352, 357, 357, 358, 358, 367, 372, 381, 384, 423, 423, 426, 426, 526, 526, 544, 544, 545, 554, 576, 576, 592, 592, 614, 617, 636, 636, 640, 640, 699, 700, 736, 739], "ζ = 1/2": [37, 37, 37, 37, 65, 65, 87, 87, 87, 87, 97, 97, 104, 104, 114, 114, 114, 114, 130, 130, 130, 130, 134, 134, 145, 145, 148, 148, 148, 148, 195, 195, 195, 195, 202, 202, 234, 234, 257, 257, 264, 264, 264, 264, 291, 291, 291, 291, 302, 302, 331, 331, 331, 331, 348, 348, 348, 348, 357, 357, 357, 357, 369, 369, 383, 383, 424, 424, 424, 424, 534, 534, 534, 534, 546, 546, 585, 585, 585, 585, 616, 616, 639, 639, 639, 639, 698, 698, 737, 737]}}, "density_of_states": {"bin_width_cm-1": 40, "percent_of_modes": [0, 3, 16, 8, 9, 6, 7, 7, 11, 7, 4, 2, 0, 4, 4, 5, 2, 2, 2]}, "mean_frequency_cm-1": 312, "mean_frequency_by_element_cm-1": {"Ba": 104, "Tc": 243, "O": 404}, "debye_temperature_of_the_mean_frequency_K": 599, "widest_gap_cm-1": 34, "branch_groups": [{"branches": 66, "range_cm-1": [0, 401], "kinetic_energy_percent": {"O": 48, "Ba": 27, "Tc": 25}}, {"branches": 20, "range_cm-1": [411, 664], "kinetic_energy_percent": {"O": 92}}, {"branches": 2, "range_cm-1": [698, 713], "kinetic_energy_percent": {"O": 96}}, {"branches": 2, "range_cm-1": [726, 740], "kinetic_energy_percent": {"O": 98}}], "zero_point_energy_meV_per_atom": 58.0, "vibrational_free_energy_meV_per_atom": {"50 K": 58, "100 K": 56, "200 K": 45, "298 K": 25, "600 K": -72, "1000 K": -257}, "vibrational_entropy_J_per_K_mol_atoms": {"50 K": 1.7, "100 K": 6.2, "200 K": 15.3, "298 K": 22.7, "600 K": 38.1, "1000 K": 50.3}, "isochoric_heat_capacity_J_per_K_mol_atoms": {"50 K": 3.9, "100 K": 9.5, "200 K": 16.6, "298 K": 20.1, "600 K": 23.5, "1000 K": 24.4}, "isochoric_specific_heat_at_298_K_J_per_g_K": 0.355, "mean_on_site_force_constant_N_per_m": {"Ba": 97, "Tc": 430, "O": 181}, "rms_displacement_along_one_axis_at_298_K_Å": {"Ba": 0.079, "Tc": 0.055, "O": 0.082}, "rms_displacement_along_one_axis_at_0_K_Å": {"Ba": 0.036, "Tc": 0.03, "O": 0.057}, "rms_displacement_by_axis_at_298_K_Å": {"Ba": {"c": 0.083, "perpendicular to c": 0.076}, "Tc": {"c": 0.055, "perpendicular to c": 0.054}, "O": {"c": 0.081, "perpendicular to c": 0.082}}}, "ground_state": {"method": "r²SCAN", "program": "dft", "energy_above_hull_meV_per_atom": 0, "magnetic_order": "antiferromagnetic"}, "notes_on_the_results": {"notes": ["The optical frequencies at Γ are without the shift of the longitudinal modes, which takes none above the highest.", "The zone's boundary is listed only where a wave doubles the cell. The softest mode there has 52% of its kinetic energy on Ba, 32% on Tc and 16% on O, and moves the atoms mostly perpendicular to c.", "The forces are those of its calculated antiferromagnetic order at 0 K.", "The remaining notes are on the crystal's structure and ground state.", "Without a U, the gap in r²SCAN of a compound with moments on an open d shell can be several times too narrow."]}, "run_times": {"this_property": ["r²SCAN single point, 50 runs (spin-polarised): from 37 s (30 atoms, 144 k-points) to 4.0 min (60 atoms, 72 k-points) on 16 vCPUs (AMD EPYC), summing to 2.0 h.", "PBEsol+U single point (30 atoms, 32 k-points, spin-polarised): 21 s on 4 vCPUs (AMD EPYC).", "PBEsol+U single point (30 atoms, 147 k-points, spin-polarised): 22 s on 16 vCPUs (AMD EPYC).", "PBEsol+U relaxation (30 atoms, 32 k-points, spin-polarised, 5 steps): 15 s on 16 vCPUs (AMD EPYC).", "PBEsol+U single point with band energies, 4 runs (30 atoms, 147 k-points, spin-polarised): from 19 s (bands at 10 k-points) to 47 s (bands at 66 k-points) on 16 vCPUs (AMD EPYC), summing to 2.2 min.", "PBEsol+U DFPT permittivity and Born charges with their ground state (30 atoms, 50 k-points, further k-points of its own for the field's response, spin-polarised): 1.8 min on 16 vCPUs (AMD EPYC).", "phonopy, phonon spectrum and thermal properties from given force constants (30 atoms): 6 s on 4 vCPUs (AMD EPYC).", "phonopy, phonon density of states from given force constants (30 atoms): 3 s on 4 vCPUs (AMD EPYC).", "phonopy, phonon dispersion from given force constants (30 atoms): 2 s on 4 vCPUs (AMD EPYC).", "Together these used 33 vCPU-hours."]}}